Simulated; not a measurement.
{"formula": "CrN", "space_group": "Pmmn", "property": "the optical frequencies, with the atoms that move in each", "method": {"name": "lattice dynamics at Γ, starting from the crystal as relaxed in revTPSS", "program": "VASP 6.6.1", "run_in": "revTPSS", "as_run": ["VASP calculated the vibrations at Γ from displacements in revTPSS, for the relaxed crystal, in its magnetic order."], "in_general": "The harmonic frequencies at the zone centre of the primitive cell are calculated in the ground state's own method and magnetic order, for a metal or an insulator. They leave out the longitudinal shift, anharmonicity and the rest of the zone, so they can't show that a crystal is stable. Against 15 or more crystals' measurements, r²SCAN's and HSE06's highest frequency was typically 2 or 3% off, more if soft. Our DFT code gives the force constants, or VASP the forces on displaced atoms, from which our own scripts take them. The scripts impose the crystal's symmetry and the acoustic sum rule, and find the modes."}, "structure": {"origin_choice": 2, "cell": {"a": 2.984, "b": 4.089, "c": 2.85}, "sites": [["Cr", "2a", 0.25, 0.25, 0.2086], ["N", "2b", 0.25, 0.75, 0.2862]], "relaxed_in": "revTPSS", "starting_structure": "a measured one from the Crystallography Open Database"}, "values": {"lowest_optical_vibration_at_Γ_in_cm⁻¹": 213, "highest_vibration_at_Γ_without_the_longitudinal_shift_in_cm⁻¹": 556}, "notes_on_the_results": {"notes": ["VASP calculated the vibrations at Γ from displacements in revTPSS, for the relaxed crystal, in its magnetic order.", "Optical vibrations at Γ in cm⁻¹, each with the element that has the largest share of its kinetic energy: 213 (91% Cr), 227 (95% Cr), 273 (97% Cr), 303 (79% N), 405 (79% N), 421 (95% N), 466 (79% N), 499 (91% N), 556 (97% N).", "Each element's frequency in cm⁻¹, if one of its atoms moved in every primitive cell, all in step, with the other atoms held, as a root mean square over sites and directions: Cr 225 and N 423. That leaves out the forces between an atom and its own copies, the nearest 2.8 Å away, so an atom that moved alone could be far faster. The root mean square of all the frequencies at Γ, with the three acoustic ones as zero, is 339 cm⁻¹."]}, "run_times": {"this_calculation": ["VASP, revTPSS forces in one displaced cell for Γ phonons, 6 runs (8 atoms, 1,260 k-points, spin-polarised): 7.4 to 33 min each on 16 vCPUs, summing to 98 min."]}}